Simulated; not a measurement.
{"formula": "Cd2GeO4", "space_group": "Pnma", "property": "relaxed structure and ground state", "method": {"name": "r²SCAN+D4", "program": "dft", "in_general": "The crystal is relaxed with density functional theory in a plane-wave PAW code, using r²SCAN+D4, with spin. That is r²SCAN, a meta-GGA functional, with the D4 correction for dispersion forces. DFT starts from a learned potential's guess (PET-MAD or PET-OMat) where that lies near the starting structure, and from the starting structure too where the guess goes far. A few collinear magnetic orders are tried wherever a moment survives, and the relaxation keeps the starting symmetry unless such an order lowers it. All this is at 0 K, for perfectly ordered crystals, without zero-point energy, spin–orbit coupling or a Hubbard U. D4 adds an attraction between pairs of atoms, whose strength goes by their elements, their numbers of neighbours and their estimated charges, and a term for triples. For many elements the pairs' strength can change abruptly with the number of neighbours, which put steps of up to 40 meV per atom in the energies of their measured crystals as we scaled the cells. Such steps turned up with Be, Na, Mg, K, Ca, Cr, Mn, Fe, Co, Ni, Rb, Sr, Tc, Ru, Pd, In, Sn, Cs, Ba, Eu, Re, Os, Tl and Pb, though seldom with some of them. Smaller ones, of up to about 7 meV per atom, also turned up with some of the other elements, most often Mo and W."}, "values": {"volume_Å3_per_atom": 13.62, "density_g_per_cm3": 6.29, "formation_energy_eV_per_atom": -1.606, "band_gap_eV": 1.77, "least_direct_gap_eV": 1.77, "magnetic_order": "none"}, "structure": {"cell": {"a": 11.128, "b": 6.578, "c": 5.212}, "sites": [["Cd", "4a", 0, 0, 0], ["Cd", "4c", 0.2197, 0.25, 0.4878], ["Ge", "4c", 0.4014, 0.25, 0.933], ["O", "4c", 0.0473, 0.25, 0.7107], ["O", "4c", 0.4039, 0.25, 0.2668], ["O", "8d", 0.1657, 0.5387, 0.2796]], "relaxed_in": "r²SCAN+D4", "starting_structure": "a measured one from the Crystallography Open Database", "before_relaxation": {"space_group": "Pnma", "cell": {"a": 11.12, "b": 6.57, "c": 5.19}, "sites": [["Cd", "4a", 0, 0, 0], ["Cd", "4c", 0.221, 0.25, 0.478], ["Ge", "4c", 0.4, 0.25, 0.93], ["O", "4c", 0.041, 0.25, 0.706], ["O", "4c", 0.4, 0.25, 0.254], ["O", "8d", 0.164, 0.528, 0.276]]}}, "measured": ["Measured at an unlisted temperature: a = 11.120 Å, b = 6.570 Å and c = 5.190 Å (Kristallografiya 17, 217, 1972; COD 1525661). The relaxed volume is 0.6% larger. In the measured cell, the relaxed fractional coordinates put every atom within 0.08 Å of its measured place."], "notes_on_the_results": {"notes": ["Relaxed Cd₂GeO₄: space group Pnma, 28 atoms in the primitive cell, 13.62 Å³ per atom, 6.29 g/cm³", "Neighbours: Cd1 has 6 O (2 at 2.29, 2 at 2.31 and 2 at 2.36 Å) [CdO₆ octahedron, angles 72 to 108°]. Cd2 has 6 O at 2.24 to 2.42 Å [CdO₆ octahedron, angles 70 to 114°]. Ge has 4 O (1 at 1.74, 2 at 1.77 and 1 at 1.79 Å) [GeO₄ tetrahedron, angles 101 to 117°]. O1 has 1 Ge at 1.79 Å and 3 Cd (1 at 2.24 and 2 at 2.29 Å). O2 has 1 Ge at 1.74 Å and 3 Cd (2 at 2.31 and 1 at 2.35 Å). O3 has 1 Ge at 1.77 Å and 3 Cd (1 at 2.27, 1 at 2.36 and 1 at 2.42 Å). The shortest Cd–Ge distance is 3.00 Å and Cd–Cd 3.29 Å.", "Formation energy: −1.606 eV per atom, from hcp Cd (space group P6_3/mmc), Ge (space group Fd-3m) and O₂ molecules.", "Magnetism: no moments survive from a start with parallel spins.", "Band gap (r²SCAN+D4): 1.77 eV, direct, at Γ."]}, "run_times": {"this_calculation": ["The learned potential PET-MAD, first guess at the structure, which DFT may not use (28 atoms): 11 s on 4 vCPUs (AMD EPYC).", "r²SCAN+D4 single point (28 atoms, 24 k-points, spin-polarised): 40 s on 4 vCPUs (Intel Xeon).", "r²SCAN+D4 single point (28 atoms, 108 k-points): 8 s on 16 vCPUs (AMD EPYC).", "r²SCAN+D4 relaxation (28 atoms, 24 k-points, 6 steps): 12 s on 16 vCPUs (Intel Xeon).", "r²SCAN+D4 single point with band energies (28 atoms, 24 k-points, bands at 54 k-points): 18 s on 16 vCPUs (Intel Xeon).", "r²SCAN+D4 single point with band energies (28 atoms, 24 k-points, bands at 4 k-points): 20 s on 4 vCPUs (Intel Xeon).", "Together these used 15 vCPU-minutes."]}}